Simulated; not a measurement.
{"formula": "Ca6VO8", "space_group": "I4/mmm", "property": "surface energy and band edges", "of": {"face": "(3 1 0)", "terminations": ["O, with Ca4O2 at 0.17 Å beneath it as cut", "O, with Ca2VO2 at 0.30 Å beneath it as cut"]}, "method": {"name": "r²SCAN+U (U = 1 eV on V) on a slab", "program": "dft"}, "notes": ["The cut breaks 18.3 Ca–O (2.35 to 2.38 Å) and 3.0 V–O (1.97 to 2.02 Å) bonds per nm², for the two new faces together.", "The slab's two sides differ, so its energy and stress are their means, and any pair of numbers is in the order of the terminations.", "In the slab's middle, the orbitals that have a U started from the crystal's own filling. Near its faces they went on from a thinner slab's, which had started from that too. The free atoms were slightly shaken. The outer ions' other fillings weren't searched, and one may lie lower.", "The slab is bare and stoichiometric. A learned potential (PET-OMat) chose its cut and starting positions, from which r²SCAN+U relaxed it, with its middle held.", "The remaining notes are on the crystal's structure and ground state.", "r²SCAN+U can choose the wrong magnetic order, or give one to a crystal that really has none.", "A U can give moments to a compound with one d electron that really has none, as it does the metal SrVO₃, and VO₂, whose ions really pair.", "With a U, an order of the d orbitals can distort a crystal far more than it really does."], "caution": "Some of these results are doubtful; see the notes after them.", "structure": {"cell": {"a": 6.633, "c": 9.419}, "sites": [["Ca", "4c", 0, 0.5, 0], ["Ca", "8f", 0.25, 0.25, 0.25], ["V", "2a", 0, 0, 0], ["O", "4d", 0, 0.5, 0.25], ["O", "4e", 0, 0, 0.2148], ["O", "8h", 0.2104, 0.2104, 0]], "relaxed_in": "r²SCAN+U (U = 1 eV on V)", "starting_structure": "a calculated one from the Alexandria database", "slab": {"atoms": 120, "thickness_A": 16.8, "surface_cell": {"a": 9.38, "b": 11.49, "gamma": 114.0}}}, "values": {"mean_surface_energy_J_per_m2": null, "ionisation_energy_eV": null, "electron_affinity_eV": null}, "ground_state": {"method": "r²SCAN+U", "program": "dft", "energy_above_hull_meV_per_atom": 28, "magnetic_order": "ferromagnetic", "kind_of_order_is_decided_in_this_method": false}, "notes_on_the_results": {"notes": ["The slab, or the cell that it's set against, may not have kept the crystal's state of spins and orbitals. So its figures are unreliable, and none is given as a value.", "The remaining notes are on the crystal's structure and ground state.", "The crystal's structure is within 0.1 Å of space group Fm-3m.", "The crystal's relaxation began in space group Fm-3m with 15 atoms in the primitive cell, and didn't keep that symmetry.", "The magnetic order is undecided, since the lowest states are too close to rank with confidence.", "The gap depends on the order: in r²SCAN+U and on the same k-points, another state, with opposed spins and no net moment, has a gap that is 0.16 eV wider."], "on_the_method": {"known_error": "None applies, since it gives no value."}}, "run_times": {"this_property": ["The learned potential PET-OMat, first guess at the structure, which DFT may not use (15 atoms): 9 s on 4 vCPUs (AMD EPYC).", "The learned potential PET-OMat, screening and relaxations of candidate slabs, 2 runs (at most 96 atoms): 61 s (1 face) and 2.9 min (7 faces) on 16 vCPUs (AMD EPYC).", "r²SCAN+U single point, 9 runs (spin-polarised): from 28 s (15 atoms, 144 k-points) to 9.3 min (120 atoms, 6 k-points, cell with vacuum) on 16 vCPUs (AMD EPYC), summing to 32 min.", "r²SCAN+U single point, 2 runs (15 atoms, spin-polarised): 32 s (96 k-points) and 34 s (72 k-points) on 4 vCPUs (AMD EPYC).", "r²SCAN+U relaxation in a fixed cell, 7 runs (spin-polarised): from 34 s (15 atoms, 72 k-points, 5 steps) to 10 min (120 atoms, 4 k-points, cell with vacuum, 12 steps) on 16 vCPUs (AMD EPYC), summing to 25 min.", "r²SCAN+U single point with band energies, 2 runs (spin-polarised, cell with vacuum): 5.2 min (75 atoms, 25 k-points, bands at 20 k-points) and 11 min (120 atoms, 9 k-points, bands at 14 k-points) on 16 vCPUs (AMD EPYC).", "r²SCAN+U single point with band energies (15 atoms, 48 k-points, bands at 1 k-point, spin-polarised): 14 s on 4 vCPUs (AMD EPYC).", "HSE06 single point with band energies (15 atoms, 48 k-points, bands at 1 k-point, spin-polarised): 70 s on 16 vCPUs (AMD EPYC).", "Together these used 21 vCPU-hours.", "These runs were for 3 cuts of its faces together."]}}